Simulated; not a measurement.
{"formula": "InVO4", "space_group": "P2/c", "property": "Seebeck coefficient against doping and temperature", "of": {"carriers": "electrons"}, "method": {"name": "Boltzmann equation at a constant relaxation time, on HSE06's bands with spin–orbit coupling, as our own script fitted them to its levels and r²SCAN's", "program": "The DFT code and BoltzTraP2 26.3.1"}, "notes": ["BoltzTraP2 interpolated the bands from 323 k-points that symmetry leaves distinct, and misses further points near the edges by about 1 meV.", "Each mass is that of one parabolic band with as many electrons and the same conductivity or Seebeck coefficient.", "The values without an axis are for grains of all orientations side by side. In so low a symmetry the axes are the conductivity's principal ones, which are found anew at each doping and temperature.", "While one sign of carrier conducts, the coefficient depends on how the relaxation time changes with energy, and not on its length. The second set of values has scattering in proportion to the density of states, which in doped crystals missed measurements by more, nearly always falling short, and sometimes had the wrong sign.", "Doping only moves the Fermi level in the static crystal's bands, which is crude at 10²¹ per cm³. Phonon drag and polarons are left out, and whether the crystal can be so doped or so heated isn't calculated.", "The remaining notes are on the crystal's structure and ground state.", "A real form can lie above another if it is made at high pressure or temperature. DFT can also misrank two forms, as r²SCAN puts rutile above anatase, and hcp Co above bcc.", "The gap in r²SCAN is typically 20 to 30% too narrow, by our tests."], "caution": "Some of these results are doubtful; see the notes after them.", "structure": {"cell": {"a": 4.737, "b": 5.632, "c": 4.942, "beta": 92.15}, "sites": [["In", "2e", 0, 0.2005, 0.25], ["V", "2f", 0.5, 0.6809, 0.25], ["O", "4g", 0.2515, 0.1235, 0.611], ["O", "4g", 0.2897, 0.4032, 0.0441]], "relaxed_in": "r²SCAN", "starting_structure": "a calculated one from the Materials Project"}, "values": {"net_doping_per_cm3": [1e+18, 1e+19, 1e+20, 1e+21], "seebeck_coefficient_microvolt_per_K": {"300 K": [-652, -453, -258, -89], "600 K": [-733, -535, -338, -152], "900 K": [-778, -580, -382, -189]}, "seebeck_coefficient_with_scattering_by_density_of_states_microvolt_per_K": {"300 K": [-616, -418, -223, -58], "600 K": [-688, -490, -292, -105], "900 K": [-730, -531, -334, -140]}, "seebeck_coefficient_by_axis_microvolt_per_K": {"best conducting": {"300 K": [-644, -446, -250, -79], "600 K": [-720, -521, -324, -139], "900 K": [-764, -566, -368, -177]}, "second": {"300 K": [-648, -449, -254, -88], "600 K": [-728, -530, -333, -147], "900 K": [-771, -572, -374, -181]}, "third": {"300 K": [-704, -505, -306, -121], "600 K": [-784, -586, -387, -191], "900 K": [-822, -623, -425, -225]}}, "conductivity_over_relaxation_time_1e18_per_ohm_m_s": {"300 K": [0.012, 0.12, 1.2, 11], "600 K": [0.011, 0.11, 1.1, 10], "900 K": [0.0094, 0.094, 0.94, 8.7]}, "conductivity_over_relaxation_time_by_axis_1e18_per_ohm_m_s": {"best conducting": {"300 K": [0.02, 0.2, 1.9, 17], "600 K": [0.016, 0.16, 1.6, 14], "900 K": [0.013, 0.13, 1.3, 12]}, "second": {"300 K": [0.012, 0.12, 1.2, 11], "600 K": [0.011, 0.11, 1.1, 9.8], "900 K": [0.0092, 0.091, 0.91, 8.3]}, "third": {"300 K": [0.0038, 0.038, 0.4, 5.5], "600 K": [0.0052, 0.052, 0.53, 6.0], "900 K": [0.0057, 0.057, 0.58, 5.9]}}, "fermi_level_above_the_conduction_band_bottom_eV": {"300 K": [-0.14, -0.08, -0.01, 0.09], "600 K": [-0.32, -0.2, -0.08, 0.07], "900 K": [-0.53, -0.35, -0.17, 0.03]}, "conductivity_mass_in_electron_masses": {"300 K": [2.4, 2.4, 2.4, 2.6], "600 K": [2.6, 2.6, 2.6, 2.8], "900 K": [3.0, 3.0, 3.0, 3.2]}, "seebeck_mass_in_electron_masses": {"300 K": [3.4, 3.4, 3.4, 3.2], "600 K": [3.2, 3.2, 3.2, 3.1], "900 K": [3.0, 3.0, 3.0, 2.9]}, "highest_power_factor_over_relaxation_time_1e10_W_per_m_K2_s": {"300 K": 10, "600 K": 23, "900 K": 31}, "doping_at_that_power_factor_per_cm3": {"300 K": 4e+20, "600 K": 9e+20, "900 K": 1e+21}, "seebeck_coefficient_at_that_power_factor_microvolt_per_K": {"300 K": -151, "600 K": -158, "900 K": -189}, "gap_of_these_bands_eV": 3.04}, "ground_state": {"method": "r²SCAN", "program": "dft", "energy_above_hull_meV_per_atom": 57, "magnetic_order": "none"}, "notes_on_the_results": {"notes": ["The bands are r²SCAN's, corrected by a fit to HSE06's own levels at 45 k-points. Near the edges the fit misses a point that is left out of it by about 5 meV, on average.", "The bands have a gap of 3.04 eV, against a gap of 1.98 eV in r²SCAN with spin–orbit coupling.", "Within 0.3 eV of their bottom, the conduction bands have minima at the zone-boundary point k = (0, 0.5, 0) (one valley). Here k is in the reciprocal axes of the conventional cell. Valleys with a barrier of under 15 meV between them count as one.", "The highest power factor is sought among the dopings of 10¹⁷ to 10²¹ per cm³ that give the coefficient the carriers' own sign, and leave the Fermi level within 0.5 eV of the gap. At 900 K it is still rising at one of those limits.", "The remaining notes are on the crystal's structure and ground state.", "The crystal lies 57 meV per atom above another structure of this formula, a measured one (COD 2106117) in space group Cmcm."], "on_the_method": {"known_error": "In our only tests with gaps over 1 eV in r²SCAN, on three oxides and TiCoSb, whose gaps reach 2.2 eV, it fell short of all 14 measured coefficients, typically by a third."}}, "run_times": {"this_property": ["r²SCAN+SOC single point with band energies, 7 runs (12 atoms, 72 k-points): from 8 s (bands at 12 k-points) to 19 s (bands at 118 k-points) on 16 vCPUs (AMD EPYC), summing to 83 s.", "Gaussian-process model of a hybrid's correction to the bands, 3 runs: 1 to 2 s each on 4 vCPUs (Intel Xeon), summing to 5 s.", "HSE06+SOC single point with band energies, 2 runs (12 atoms, 36 k-points, light settings): 60 s (bands at 13 k-points) and 83 s (bands at 18 k-points) on 16 vCPUs (AMD EPYC).", "BoltzTraP2, band interpolation and Boltzmann transport (12 atoms, 13 bands, 323 irreducible k-points): 9 s on 4 vCPUs (Intel Xeon).", "BoltzTraP2, band interpolation and search for valleys (12 atoms, 13 bands, 323 irreducible k-points): 4 s on 4 vCPUs (Intel Xeon).", "Together these used 61 vCPU-minutes."]}}